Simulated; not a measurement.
{"formula": "C15H17N3O4", "space_group": "P-1", "property": "band gap", "method": {"name": "HSE06, without phonons or spin–orbit coupling, but for the values that name the coupling", "program": "dft", "known_error": ""}, "notes": ["Coordinates of k are in the reciprocal axes of the conventional cell."], "values": {"band_gap_eV": 3.52, "gap_type": "indirect", "valence_top_at": "zone-boundary point k = (0.5, −0.5, 0.5)", "conduction_bottom_at": "zone-boundary point k = (0, 0.5, 0)", "least_direct_gap_eV": 3.61, "least_direct_gap_at": "zone-boundary point k = (0.5, 0, 0.5)", "band_gap_with_spin_orbit_eV": 3.52}, "structure": {"cell": {"a": 4.835, "b": 10.979, "c": 13.434, "alpha": 94.09, "beta": 89.06, "gamma": 97.84}, "sites": [["C", "2i", 0.0207, 0.3497, 0.3978], ["C", "2i", 0.027, 0.1304, 0.3962], ["C", "2i", 0.0415, 0.3864, 0.1383], ["C", "2i", 0.0724, 0.769, 0.6416], ["C", "2i", 0.1022, 0.7503, 0.2999], ["C", "2i", 0.1956, 0.7482, 0.9884], ["C", "2i", 0.2141, 0.3674, 0.4745], ["C", "2i", 0.2231, 0.1486, 0.4717], ["C", "2i", 0.2261, 0.8631, 0.0418], ["C", "2i", 0.3256, 0.79, 0.3722], ["C", "2i", 0.3225, 0.2678, 0.5118], ["C", "2i", 0.3184, 0.0785, 0.1617], ["C", "2i", 0.4271, 0.8798, 0.1156], ["C", "2i", 0.4638, 0.7075, 0.412], ["C", "2i", 0.472, 0.3165, 0.919], ["H", "2i", 0.0442, 0.9622, 0.6351], ["H", "2i", 0.0537, 0.5712, 0.6316], ["H", "2i", 0.0959, 0.4593, 0.0876], ["H", "2i", 0.1432, 0.5965, 0.818], ["H", "2i", 0.0964, 0.9312, 0.0256], ["H", "2i", 0.1779, 0.184, 0.7777], ["H", "2i", 0.0996, 0.0447, 0.1763], ["H", "2i", 0.2216, 0.7839, 0.7021], ["H", "2i", 0.2143, 0.3818, 0.1879], ["H", "2i", 0.1938, 0.3894, 0.8373], ["H", "2i", 0.2835, 0.4597, 0.5065], ["H", "2i", 0.3004, 0.0697, 0.5001], ["H", "2i", 0.3518, 0.4893, 0.935], ["H", "2i", 0.344, 0.1113, 0.087], ["H", "2i", 0.3668, 0.8881, 0.3922], ["H", "2i", 0.39, 0.1528, 0.2168], ["H", "2i", 0.4066, 0.6114, 0.3858], ["O", "2i", 0.0057, 0.7318, 0.9159], ["O", "2i", 0.022, 0.1569, 0.7267], ["O", "2i", 0.0353, 0.6426, 0.2679], ["O", "2i", 0.5108, 0.0163, 0.8263], ["N", "2i", 0.3269, 0.4054, 0.8965], ["N", "2i", 0.3427, 0.6586, 0.0054], ["N", "2i", 0.4213, 0.2083, 0.8643]], "relaxed_in": "r²SCAN+rVV10", "starting_structure": "a measured one from the Crystallography Open Database"}, "ground_state": {"method": "r²SCAN+rVV10", "program": "dft", "energy_above_hull_meV_per_atom": 193, "band_gap_eV": 2.7, "magnetic_order": "none"}, "notes_on_the_results": {"notes": ["Spin–orbit coupling doesn't change the gap in r²SCAN on this structure, and so is taken not to change HSE06's.", "The remaining notes are on the crystal's structure and ground state.", "Its volume ends 9% smaller than in the measured structure from which it began. The calculation leaves out thermal and zero-point expansion."]}, "run_times": {"this_property": ["HSE06 single point with band energies (78 atoms, 12 k-points, bands at 4 k-points): 72 s on 32 vCPUs (Intel Xeon).", "r²SCAN single point, 2 runs (78 atoms): 14 s (16 k-points) and 49 s (64 k-points) on 16 vCPUs (Intel Xeon).", "r²SCAN single point with band energies, 2 runs (78 atoms, 16 k-points): 40 s (bands at 67 k-points) and 72 s (bands at 73 k-points) on 16 vCPUs (Intel Xeon).", "r²SCAN+SOC single point with band energies (78 atoms, 16 k-points, with a search for the band edges over many further k-points): 34 s on 16 vCPUs (Intel Xeon).", "Together these used 94 vCPU-minutes.", "Of these, the runs added for a study of the band edges with spin–orbit coupling (methods run: r²SCAN, r²SCAN+SOC) used 56 vCPU-minutes.", "A calculation may also rest on runs that weren't added for it."]}}